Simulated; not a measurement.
{"material": "amorphous In₉₂Zn₈ oxide", "family": "amorphous oxide semiconductors", "design": {"base": "In", "second": "Zn", "second_percent": 8, "third": null, "third_percent": 0, "fourth": null, "fourth_percent": 0}, "nominal_atomic_percent": {"In": 37.4, "O": 59.35, "Zn": 3.25}, "method": "One cell of this glass, which learned potentials quenched from the melt and DFT then relaxed. One cell's values scatter about the glass's. Springs kept the hot anions from pairing. So fast a quench leaves more disorder than a real glass has, and the composition may really crystallise or unmix. VASP then calculated the cells in r²SCAN+rVV10 at one k-point, without spin. A cell counts as relaxed if no force is over 0.15 eV/Å. A learned potential proposes how the ions follow a strain or a field, and directions in which it slides are pinned. That can leave one cell's modulus a fifth too high. The moduli are Voigt's averages, an upper bound. Neighbours are counted within 1.32 times the cation's usual distance to its three nearest anions, and their means are over the cations. The mean bond length averages each kind of bond's median. The formation energy is from the elements' crystals and molecules, whose runs had their own cutoff and k-meshes, with no correction. The electrons' responses are plain r²SCAN's. The spectrum is of independent electrons on a finer mesh, with the empty bands raised by HSE06's shift. Tauc's line is fitted where α is 30,000 to 200,000 per cm, and no gap is given where it ends well below the cells' lowest transitions. The index is at 633 nm, from ε∞ in a finite field, with that spectrum's dispersion.", "check_against_measurements": {"summary": "Against measurements on dense films and bulk glasses of oxides and oxynitrides, this method's mean error, and its root-mean-square error in a change, were: density 1% low and 5% (45 cases); Young's modulus 18% low and 21% (29 cases); index 1% high and 3% (34 cases); dielectric constant κ 3% low and 37% (76 cases); Tauc gap 13% low and 23% (31 cases, and 1 with no value). Over amorphous materials of all sorts, they were 1% high and 2% for 50 bond lengths, and 1% high and 13% for 53 coordination numbers. No formation energy or thermal conductivity was compared.", "properties": {"density": {"bar": "met", "least_change_taken_as_resolved": "12%"}, "Young's modulus": {"bar": "missed, with an error in a change of 21% (23% among films), against a bar of 11% and 64% for predicting no change", "least_change_taken_as_resolved": "26%"}, "refractive index": {"bar": "missed, with an error in a change of 4.1% among films, against a bar of 3.5% and 19% for predicting no change", "least_change_taken_as_resolved": "7%"}, "dielectric constant κ": {"bar": "missed, with an error in a change of 37% (45% among films), against a bar of 15% and 90% for predicting no change", "least_change_taken_as_resolved": "57%"}, "mean bond length": {"bar": "missed, with an error in a change of 2.7% among films, against a bar of 2% and 22% for predicting no change", "least_change_taken_as_resolved": "4%"}, "mean coordination number": {"bar": "missed, with an error in a change of 13% (15% among films), against a bar of 10% and 69% for predicting no change", "least_change_taken_as_resolved": "17%"}}}, "atoms_in_the_cell": {"In": 38, "O": 60, "Zn": 3}, "density_g_per_cm3": 6.818, "youngs_modulus_gpa": 93.554, "mean_coordination": 5.463, "mean_bond_length_angstrom": 2.153, "formation_energy_ev_per_atom": -1.721, "bulk_modulus_gpa": 107.217, "shear_modulus_gpa": 34.533, "failures": [], "structure_from_the_learned_potential": {"cubic_cell_side_angstrom": 11.064, "positions_angstrom": {"In": [[10.602, 2.896, 2.025], [2.724, 9.436, 1.594], [0.073, 0.412, 0.089], [5.884, 1.997, 3.011], [2.728, 10.662, 4.849], [5.138, 10.584, 10.967], [2.197, 4.219, 4.36], [5.113, 8.372, 8.449], [5.573, 0.627, 7.059], [3.548, 6.334, 10.559], [10.119, 8.591, 0.761], [8.375, 7.847, 3.247], [10.986, 7.854, 6.42], [1.31, 8.321, 9.551], [6.477, 7.716, 0.717], [0.076, 5.544, 9.083], [3.144, 6.309, 6.834], [2.427, 2.644, 7.236], [2.943, 1.479, 1.988], [4.293, 7.077, 3.338], [8.61, 7.731, 8.826], [5.363, 2.511, 9.955], [1.969, 3.486, 10.332], [7.468, 4.727, 3.592], [1.176, 7.501, 3.641], [10.373, 10.914, 8.09], [5.573, 10.035, 3.52], [5.486, 3.914, 6.06], [6.335, 7.102, 5.74], [10.653, 10.665, 3.879], [4.685, 4.248, 1.53], [2.797, 0.017, 8.922], [8.176, 4.896, 0.457], [8.256, 0.146, 1.133], [9.226, 2.696, 9.451], [8.797, 4.986, 6.492], [10.217, 2.369, 5.576], [8.132, 10.048, 6.156]], "O": [[1.277, 3.943, 8.423], [9.423, 1.824, 0.458], [4.804, 6.343, 1.238], [3.631, 9.098, 3.818], [1.252, 2.174, 0.805], [1.741, 10.999, 2.916], [1.407, 7.038, 7.784], [7.691, 0.28, 7.75], [6.754, 0.759, 10.604], [5.418, 2.552, 7.747], [3.14, 2.027, 9.201], [10.185, 10.548, 1.785], [9.662, 9.048, 7.451], [6.407, 8.984, 10.053], [9.07, 9.364, 4.463], [8.16, 6.406, 4.863], [3.224, 0.63, 6.632], [9.757, 6.334, 7.673], [6.769, 5.273, 7.037], [1.255, 2.712, 5.526], [6.239, 8.089, 3.796], [3.57, 3.345, 3.012], [10.255, 1.606, 3.599], [1.62, 5.634, 10.564], [6.625, 3.716, 1.932], [7.523, 6.346, 1.944], [10.388, 7.438, 2.512], [6.635, 2.951, 4.694], [9.416, 10.229, 10.123], [2.477, 7.443, 2.044], [4.653, 6.215, 8.723], [10.431, 7.501, 10.014], [9.213, 4.42, 2.191], [8.079, 8.976, 1.338], [4.996, 9.245, 1.468], [1.218, 9.99, 8.303], [9.913, 4.424, 10.353], [9.318, 4.062, 4.756], [7.09, 8.272, 7.387], [6.993, 0.308, 2.707], [7.136, 3.707, 9.943], [0.047, 6.392, 5.021], [4.783, 10.547, 8.7], [3.378, 8.349, 9.928], [4.021, 4.174, 10.624], [3.445, 4.27, 6.31], [11.023, 1.406, 9.27], [9.351, 3.166, 7.422], [4.463, 7.857, 6.505], [0.935, 9.249, 4.958], [4.759, 1.974, 0.972], [3.102, 11.006, 0.15], [2.729, 6.294, 4.637], [0.802, 4.379, 2.877], [6.175, 10.531, 5.51], [4.265, 0.718, 3.576], [7.47, 6.486, 10.151], [5.471, 5.528, 4.428], [0.957, 9.462, 0.247], [10.091, 0.344, 6.066]], "Zn": [[6.388, 5.29, 8.954], [7.601, 10.478, 9.416], [10.333, 5.386, 3.529]]}}, "structure_relaxed_by_dft": {"cubic_cell_side_angstrom": 11.036, "positions_angstrom": {"In": [[10.579, 2.896, 2.015], [2.72, 9.395, 1.578], [0.109, 0.411, 0.098], [5.858, 1.986, 3.006], [2.718, 10.614, 4.845], [5.123, 10.598, 10.958], [2.192, 4.203, 4.354], [5.093, 8.37, 8.429], [5.551, 0.639, 7.036], [3.538, 6.332, 10.555], [10.098, 8.562, 0.761], [8.355, 7.824, 3.242], [10.935, 7.837, 6.391], [1.308, 8.264, 9.536], [6.466, 7.707, 0.709], [0.053, 5.532, 9.045], [3.123, 6.293, 6.819], [2.422, 2.633, 7.225], [2.929, 1.467, 1.984], [4.298, 7.048, 3.321], [8.565, 7.722, 8.807], [5.339, 2.511, 9.924], [1.949, 3.489, 10.301], [7.458, 4.704, 3.578], [1.194, 7.455, 3.626], [10.367, 10.882, 8.083], [5.558, 10.009, 3.512], [5.468, 3.907, 6.034], [6.317, 7.094, 5.731], [10.644, 10.627, 3.858], [4.678, 4.245, 1.534], [2.775, 0.016, 8.911], [8.155, 4.881, 0.448], [8.245, 0.15, 1.12], [9.198, 2.66, 9.434], [8.763, 4.963, 6.479], [10.189, 2.35, 5.561], [8.121, 10.046, 6.138]], "O": [[1.285, 3.96, 8.385], [9.406, 1.824, 0.448], [4.811, 6.336, 1.238], [3.613, 9.056, 3.797], [1.255, 2.186, 0.809], [1.727, 10.961, 2.913], [1.386, 7.019, 7.757], [7.662, 0.315, 7.721], [6.756, 0.782, 10.579], [5.388, 2.567, 7.724], [3.13, 2.025, 9.193], [10.168, 10.518, 1.774], [9.625, 9.03, 7.437], [6.399, 8.979, 10.026], [9.06, 9.336, 4.457], [8.153, 6.398, 4.859], [3.21, 0.624, 6.619], [9.702, 6.325, 7.652], [6.737, 5.274, 7.015], [1.248, 2.697, 5.516], [6.227, 8.067, 3.791], [3.57, 3.326, 3.009], [10.244, 1.597, 3.581], [1.599, 5.667, 10.522], [6.612, 3.69, 1.915], [7.499, 6.331, 1.94], [10.373, 7.42, 2.516], [6.624, 2.917, 4.692], [9.406, 10.225, 10.084], [2.478, 7.393, 2.008], [4.616, 6.208, 8.702], [10.374, 7.477, 9.989], [9.19, 4.407, 2.178], [8.062, 8.96, 1.335], [4.987, 9.231, 1.465], [1.218, 9.935, 8.286], [9.898, 4.394, 10.327], [9.286, 4.035, 4.745], [7.057, 8.273, 7.369], [6.973, 0.306, 2.687], [7.111, 3.699, 9.919], [0.073, 6.346, 5.027], [4.771, 10.545, 8.694], [3.381, 8.351, 9.919], [3.998, 4.172, 10.61], [3.43, 4.253, 6.293], [0.022, 1.408, 9.248], [9.328, 3.145, 7.416], [4.437, 7.847, 6.486], [0.939, 9.205, 4.943], [4.751, 1.937, 0.957], [3.069, 10.992, 0.168], [2.744, 6.271, 4.617], [0.812, 4.376, 2.86], [6.162, 10.507, 5.492], [4.246, 0.71, 3.582], [7.44, 6.471, 10.128], [5.473, 5.5, 4.406], [0.961, 9.416, 0.243], [10.086, 0.33, 6.056]], "Zn": [[6.35, 5.275, 8.932], [7.58, 10.469, 9.382], [10.302, 5.378, 3.525]]}}, "run_times": ["melt and quench on the learned potential PET-MAD-S 1.6 (with VASP's single points, to correct its pressure), 4 runs (101 to 103 atoms): 4,298 to 7,984 s each on 16 vCPUs (AMD EPYC).", "r²SCAN+rVV10 relaxation in VASP, 6 runs (101 to 103 atoms): 750 to 3,739 s each on 16 vCPUs (AMD EPYC, Intel Xeon).", "r²SCAN response to a field in VASP, 4 runs (101 to 103 atoms): 1,720 to 4,185 s each on 16 vCPUs (AMD EPYC, Intel Xeon).", "r²SCAN+rVV10 force constants in VASP, 4 runs (101 to 103 atoms): 1,289 to 2,471 s each on 16 vCPUs (AMD EPYC, Intel Xeon).", "r²SCAN+rVV10 elastic constants in VASP, 6 runs (101 to 103 atoms): 2,855 to 3,885 s each on 16 vCPUs (AMD EPYC, Intel Xeon).", "HSE06 levels in VASP, 4 runs (101 to 103 atoms): 290 to 490 s each on 16 vCPUs (AMD EPYC, Intel Xeon).", "r²SCAN optical spectrum in VASP, 4 runs (101 to 103 atoms): 1,306 to 1,926 s each on 16 vCPUs (AMD EPYC, Intel Xeon).", "melt and quench on the learned potential PET-MAD-S 1.6, 2 runs (101 atoms): 9,926 to 14,669 s each on 4 vCPUs (AMD EPYC)."]}